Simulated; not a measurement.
{"formula": "Zr8Si", "space_group": "I4/mmm", "property": "surface energy and work function", "of": {"face": "(1 0 1)", "terminations": ["half a plane of Zr, with 3 Zr at 1.27 Å beneath it as cut", "half a plane of Zr, with Zr2Si at 1.32 Å beneath it as cut"]}, "method": {"name": "r²SCAN on a slab", "program": "dft", "known_error": "In our r²SCAN tests, work functions were 0.2 eV too low on average and up to 0.7 (37 faces of 16 crystals), and five elements' mean surface energies within 21% of measurement; compounds' are untested."}, "notes": ["The surface stress is rough: in our test on one face of a metal, it went from 0.8 to 1.9 N/m with the mesh and the thickness.", "The cut leaves half of one plane on each side, and a face that ends in a whole plane can have very different values.", "The cut breaks 32.9 Zr–Zr (3.02 to 3.30 Å) and 9.0 Zr–Si (3.02 to 3.14 Å) bonds per nm², for the two new faces together.", "The slab's two sides differ, so its energy and stress are their means, and any pair of numbers is in the order of the terminations.", "The slab is bare and stoichiometric. A learned potential (PET-OMat) chose its cut and starting positions, from which r²SCAN relaxed it, with its middle held. A reconstruction may have been missed, and no other thickness was tried."], "structure": {"cell": {"a": 9.577, "c": 4.268}, "sites": [["Zr", "8h", 0.3422, 0.3422, 0], ["Zr", "8i", 0.3279, 0, 0], ["Si", "2a", 0, 0, 0]], "relaxed_in": "r²SCAN", "starting_structure": "a calculated one from the Alexandria database", "slab": {"atoms": 54, "thickness_A": 11.7, "surface_cell": {"a": 9.58, "b": 10.49, "gamma": 90.0}}}, "values": {"mean_surface_energy_J_per_m2": 1.8, "work_function_eV": [3.68, 3.55], "mean_tensile_surface_stress_averaged_over_directions_N_per_m": 1.7, "outer_atoms_move_out_from_slab_middle_A": [{"Zr": -0.27}, {"Zr": {"least": -0.31, "greatest": -0.2}}]}, "ground_state": {"method": "r²SCAN", "program": "dft", "energy_above_hull_meV_per_atom": 140, "magnetic_order": "none"}, "notes_on_the_results": {"notes": ["Another cut of this face gives 1.77 J/m², as the mean of its two sides.", "Another cut of this face gives 1.8 J/m²."]}, "run_times": {"this_property": ["The learned potential PET-OMat, first guess at the structure, which DFT may not use (9 atoms): 7 s on 4 vCPUs (AMD EPYC).", "The learned potential PET-OMat, screening and relaxations of candidate slabs, 3 runs (at most 112 atoms): from 37 s (1 face) to 4.6 min (12 faces) on 16 vCPUs (AMD EPYC), summing to 6.0 min.", "r²SCAN relaxation in a fixed cell, 2 runs (18 atoms, 81 k-points, cell with vacuum): 1.8 min (5 steps) and 3.3 min (6 steps) on 4 vCPUs (Intel Xeon 6975P-C).", "r²SCAN relaxation in a fixed cell, 4 runs (cell with vacuum): from 44 s (27 atoms, 36 k-points, 8 steps) to 4.4 min (54 atoms, 16 k-points, 6 steps) on 16 vCPUs (Intel Xeon), summing to 9.0 min.", "r²SCAN single point, 5 runs: from 72 s (9 atoms, 1,040 k-points) to 2.9 min (18 atoms, 104 k-points, cell with vacuum) on 4 vCPUs, summing to 9.4 min.", "r²SCAN single point, 5 runs: from 50 s (27 atoms, 78 k-points, cell with vacuum) to 2.6 min (54 atoms, 36 k-points, cell with vacuum) on 16 vCPUs (Intel Xeon), summing to 7.1 min.", "Together these used 6.9 vCPU-hours.", "These runs were for 6 cuts of its faces together."]}}